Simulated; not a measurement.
{"formula": "TlBaLaBr6", "space_group": "P-31c", "property": "relaxed structure and formation energy", "method": {"name": "r²SCAN+rVV10", "program": "our DFT code"}, "notes": ["A learned potential took the relaxation's first steps, and DFT finished it. No distortion of lower symmetry was looked for, except any that an order of spins or orbitals brings, so the crystal may be unstable against one.", "The values with spin–orbit coupling rest on a further run, with no atom moved. All the others leave it out. In our tests on six compounds, our DFT code and VASP differed by 0.01 eV per atom on average in the coupling's effect on the formation energy.", "The hull is built from a list of measured and predicted phases of these elements, in the same method. Most of those were relaxed by a learned potential and then loosely by DFT, which in a few left the potential's cell as it was.", "Without spin–orbit coupling, which lowers free atoms of Tl, Pb, Bi and Po, the cohesive energy is too high.", "Our list of phases has no other structure of this formula, so none was compared.", "Without spin–orbit coupling, the gap in r²SCAN+rVV10 of a halide of Tl or Pb is typically about 10% too narrow.", "With spin–orbit coupling a gap in r²SCAN+rVV10 is usually too narrow, so it needn't be nearer the real one than the gap without."], "structure": {"cell": {"a": 8.082, "c": 12.892}, "sites": [["Tl", "2b", 0, 0, 0], ["Ba", "2c", "1/3", "2/3", 0.25], ["La", "2d", "2/3", "1/3", 0.25], ["Br", "12i", 0.0253, 0.3693, 0.6232]], "relaxed_in": "r²SCAN+rVV10", "before_relaxation": {"source": "a calculated one from the Alexandria database", "space_group": "P-31c", "cell": {"a": 8.133, "c": 13.758}, "sites": [["Tl", "2b", 0, 0, 0], ["Ba", "2c", "1/3", "2/3", 0.25], ["La", "2d", "2/3", "1/3", 0.25], ["Br", "12i", 0.0272, 0.3709, 0.6292]]}}, "values": {"formation_energy_eV_per_atom": -1.983, "energy_above_hull_meV_per_atom": 116, "cohesive_energy_eV_per_atom": 3.95, "band_gap_eV": 3.81, "gap_is_direct": false, "least_direct_gap_eV": 3.82, "density_g_per_cm3": 4.37, "volume_Å3_per_atom": 40.51, "magnetic_order": "none", "formation_energy_with_spin_orbit_eV_per_atom": -1.961, "band_gap_with_spin_orbit_eV": 3.69, "least_direct_gap_with_spin_orbit_eV": 3.7, "dimensions_of_bonding": 3, "is_polar": false, "nearest_neighbours_Å": {"La–Br": 2.94, "Ba–Br": 3.21, "Tl–Br": 3.3}, "neighbours": {"Tl": "6 Br at 3.30 Å [TlBr₆ octahedron, angles 81 to 99°]", "Ba": "6 Br at 3.21 Å [BaBr₆ octahedron, angles 77 to 96°]", "La": "6 Br at 2.94 Å [LaBr₆ octahedron, angles 86 to 92°]", "Br": "1 La at 2.94 Å, 1 Ba at 3.21 Å and 1 Tl at 3.30 Å"}, "lowest_mixture_of_other_formulas": [{"formula": "Tl2LaBr5", "space_group": "Pnma", "share_of_atoms": 0.444, "formation_energy_eV_per_atom": -1.655, "structure_is_from": "Alexandria"}, {"formula": "BaBr2", "space_group": "Pnma", "share_of_atoms": 0.333, "formation_energy_eV_per_atom": -2.556, "structure_is_from": "the Materials Project"}, {"formula": "LaBr3", "space_group": "P6_3/m", "share_of_atoms": 0.222, "formation_energy_eV_per_atom": -2.301, "structure_is_from": "the Materials Project"}], "energy_above_that_mixture_meV_per_atom": 116}, "notes_on_the_results": {"notes": ["Through its 6 Br, Tl shares corners with 6 Ba and 6 La. Through its 6 Br, Ba shares edges with 3 La, and corners with 6 Tl. Through its 6 Br, La shares edges with 3 Ba, and corners with 6 Tl.", "The formation energy is relative to hcp Tl, bcc Ba, double hcp La and solid Br₂.", "No moments survive from a start with parallel spins.", "The band gap is indirect, from Γ to L. The least direct gap lies at Γ."], "on_the_method": {"known_error": "On compounds with a large volume per atom in our tests, it missed measured formation enthalpies by 0.06 eV per atom and volumes by 1.7% on average. Its competing phases and elements may have used any of our builds. Put on one zero, their energies agreed within 0.13 meV per atom in nine of ten, but about one magnetic run in fifty ended in another state."}}, "run_times": {"relaxation_and_ground_state": ["The learned potential PET-MAD, first guess at the structure, which DFT may not use (18 atoms): 16 s on 4 vCPUs (Intel Xeon).", "Our DFT code, r²SCAN+rVV10 single point, 2 runs (18 atoms): 13 s (12 k-points) and 25 s (18 k-points, spin-polarised) on 4 vCPUs (Intel Xeon).", "Our DFT code, r²SCAN+rVV10 relaxation, 2 runs (18 atoms): 12 s (75 k-points, 2 steps) and 13 s (18 k-points, 6 steps) on 16 vCPUs (Intel Xeon).", "Our DFT code, r²SCAN+rVV10 single point with band energies, 2 runs (18 atoms, 18 k-points): 15 s (bands at 19 k-points) and 16 s (bands at 33 k-points) on 16 vCPUs (Intel Xeon).", "Our DFT code, r²SCAN+rVV10+SOC single point with band energies, 2 runs (18 atoms, 12 k-points): 9 s (bands at 10 k-points) and 22 s (with a search for the band edges over many further k-points) on 16 vCPUs.", "Together these used 27 vCPU-minutes."]}}